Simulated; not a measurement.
{"formula": "Ba2GaTe4", "space_group": "P2_1/m", "property": "relaxed structure and formation energy", "method": {"name": "r²SCAN+rVV10", "program": "dft", "known_error": "On compounds with a large volume per atom in our tests, it missed measured formation enthalpies by 0.06 eV per atom and volumes by 1.7% on average. Its competing phases and elements may have used any of our builds. Put on one zero, their energies agreed within 0.13 meV per atom in nine of ten, but about one magnetic run in fifty ended in another state."}, "notes": ["A learned potential took the relaxation's first steps, and DFT finished it. No distortion of lower symmetry was looked for, except any that an order of spins or orbitals brings, so the crystal may be unstable against one.", "The values with spin–orbit coupling rest on a further run, with no atom moved. All the others leave it out.", "The hull is built from a list of measured and predicted phases of these elements, in the same method. Most of those were relaxed by a learned potential and then loosely by DFT, which in a few left the potential's cell as it was.", "The states at the Fermi level are averaged over about 0.1 eV.", "A label such as Ba1 counts that element's sites, in the structure's order.", "The formation energy is relative to bcc Ba, α-Ga and trigonal Te.", "Our list of phases has no other structure of this formula, so none was compared."], "structure": {"cell": {"a": 8.066, "b": 6.749, "c": 9.806, "beta": 107.63}, "sites": [["Ba", "2e", 0.2249, 0.25, 0.4293], ["Ba", "2e", 0.2578, 0.25, 0.9419], ["Ga", "2e", 0.7548, 0.25, 0.8107], ["Te", "2e", 0.9009, 0.25, 0.0835], ["Te", "2e", 0.92, 0.25, 0.6212], ["Te", "4f", 0.4933, 0.5095, 0.7374]], "relaxed_in": "r²SCAN+rVV10", "before_relaxation": {"source": "a calculated one from the Alexandria database", "space_group": "P2_1/m", "cell": {"a": 8.258, "b": 6.789, "c": 9.97, "beta": 107.43}, "sites": [["Ba", "2e", 0.2306, 0.25, 0.4325], ["Ba", "2e", 0.2541, 0.25, 0.9401], ["Ga", "2e", 0.7585, 0.25, 0.8128], ["Te", "2e", 0.9038, 0.25, 0.0838], ["Te", "2e", 0.9198, 0.25, 0.6219], ["Te", "4f", 0.4975, 0.5093, 0.7403]]}}, "values": {"formation_energy_eV_per_atom": -1.357, "energy_above_hull_meV_per_atom": 20, "cohesive_energy_eV_per_atom": 3.86, "band_gap_eV": 0.0, "states_at_fermi_level_per_eV_per_atom": 0.07, "unenhanced_sommerfeld_coefficient_mJ_per_K2_per_mol_of_atoms": 0.17, "density_g_per_cm3": 5.58, "volume_Å3_per_atom": 36.34, "magnetic_order": "none", "formation_energy_with_spin_orbit_eV_per_atom": -1.353, "band_gap_with_spin_orbit_eV": 0.0, "states_at_fermi_level_with_spin_orbit_per_eV_per_atom": 0.07, "dimensions_of_bonding": 3, "is_polar": false, "nearest_neighbours_Å": {"Ga–Te": 2.58, "Ba–Te": 3.48}, "neighbours": {"Ba1": "8 Te at 3.52 to 3.60 Å", "Ba2": "8 Te at 3.48 to 3.61 Å", "Ga": "4 Te (1 at 2.58, 1 at 2.59 and 2 at 2.67 Å) [GaTe₄, with angles of 82, 110, 111 and 125°]", "Te1": "1 Ga at 2.58 Å and 4 Ba (1 at 3.55, 2 at 3.59 and 1 at 3.60 Å)", "Te2": "1 Ga at 2.59 Å and 4 Ba (1 at 3.48, 1 at 3.52 and 2 at 3.56 Å)", "Te3": "1 Ga at 2.67 Å and 4 Ba (2 at 3.57, 1 at 3.59 and 1 at 3.61 Å)"}, "shortest_distances_of_other_pairs_Å": {"Ba–Ga": 3.87}, "lowest_mixture_of_other_formulas": [{"formula": "BaGa2Te4", "space_group": "P4/nbm", "share_of_atoms": 0.5, "formation_energy_eV_per_atom": -0.932, "structure_is_by_analogy": true}, {"formula": "BaTe", "space_group": "Fm-3m", "share_of_atoms": 0.286, "formation_energy_eV_per_atom": -2.114, "structure_is_from": "the Materials Project"}, {"formula": "BaTe2", "space_group": "I4/mcm", "share_of_atoms": 0.214, "formation_energy_eV_per_atom": -1.433, "structure_is_from": "the Materials Project"}], "energy_above_that_mixture_meV_per_atom": 20}, "notes_on_the_results": {"notes": ["Through its 8 Te, Ba1 shares faces with 2 Ba, edges with 6 Ba and 3 Ga, and corners with 6 Ba and 2 Ga. Through its 8 Te, Ba2 shares faces with 2 Ba, edges with 6 Ba and 4 Ga, and corners with 6 Ba. Through its 4 Te, Ga shares edges with 7 Ba, and corners with 2 Ba.", "The relaxed crystal is itself among the listed phases, one from Alexandria.", "No moments survive from a start with parallel spins."]}, "run_times": {"relaxation_and_ground_state": ["The learned potential PET-MAD, first guess at the structure, which DFT may not use (14 atoms): 12 s on 4 vCPUs (Intel Xeon).", "r²SCAN+rVV10 single point, 3 runs (14 atoms): from 28 s (24 k-points, spin-polarised) to 41 s (72 k-points, light settings) on 4 vCPUs, summing to 97 s.", "r²SCAN+rVV10 relaxation, 2 runs (14 atoms): 33 s (80 k-points, 8 steps) and 44 s (180 k-points, 6 steps) on 16 vCPUs (AMD EPYC).", "r²SCAN+rVV10 single point with band energies (14 atoms, 100 k-points, bands at 162 k-points): 33 s on 16 vCPUs (AMD EPYC).", "r²SCAN+rVV10 single point with density of states (14 atoms, 50 k-points, 400-point k-mesh for the density of states): 1.8 min on 4 vCPUs (Intel Xeon).", "r²SCAN+rVV10+SOC single point with density of states (14 atoms, 50 k-points, 400-point k-mesh for the density of states): 79 s on 16 vCPUs (AMD EPYC).", "Together these used 65 vCPU-minutes."]}}